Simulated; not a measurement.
{"formula": "NbPd4Ge", "space_group": "C2/c", "property": "orbital make-up of the electronic states", "method": {"name": "r²SCAN, with Löwdin's projections of the states", "program": "our DFT code", "known_error": "In our tests on 61 crystals, our DFT code and VASP agreed within 0.05 eV on a centre and 1 point on a share nine times in ten, but another choice of orbitals often changes a share by 10 to 60% of itself, and typically moves a centre by 0.1 eV, or by 0.3 for an early metal's d and 0.7 for a metal's p."}, "notes": ["Our DFT code projects the states on free atoms' orbitals, made orthogonal by Löwdin's method, and our own script averages over energy, so counts and shares are approximate.", "A shell's centre is the mean energy of the middle 80% of its filled states, over all its element's atoms, and its marks are the means around their 10% and 90% points. Its count includes its share of the bonds, so a formally empty shell has one too.", "Energies are from the Fermi level, and states are counted down to −12 eV, or −17 for Nb 4d, Ge 4s and Ge 4p. A shell may have gaps between its marks, so its centre is a mean and needn't be a level. Weight in a distant band can pull a mark far out, and the centre too.", "Densities of states are of both spins, and are converged to about 5%, except beside narrow peaks and in dips. Those at the Fermi level are averaged over about 0.1 eV, so beside a steep edge they take in its tail.", "The rest of the states lies in shells that aren't named, such as most elements' outer s, or in no orbital, as between the atoms. Most metals' empty p shells aren't projected on, so their neighbours' counts and shares take in part of that weight."], "structure": {"cell": {"a": 5.536, "b": 8.556, "c": 7.707, "beta": 92.12}, "sites": [["Nb", "4e", 0, 0.1315, 0.25], ["Pd", "8f", 0.1426, 0.14, 0.5997], ["Pd", "8f", 0.1487, 0.3843, 0.0688], ["Ge", "4e", 0, 0.6137, 0.25]], "relaxed_in": "r²SCAN", "starting_structure": "a calculated one from the Alexandria database"}, "values": {"filled_shells": {"Nb 4d": {"electrons_per_atom": 4.1, "centre_eV": -2.81, "lower_mark_eV": -5.5, "upper_mark_eV": -0.4}, "Pd 4d": {"electrons_per_atom": 9.2, "centre_eV": -3.42, "lower_mark_eV": -5.4, "upper_mark_eV": -1.5}, "Ge 4s": {"electrons_per_atom": 1.4, "centre_eV": -9.46, "lower_mark_eV": -10.6, "upper_mark_eV": -2.5}, "Ge 4p": {"electrons_per_atom": 2.8, "centre_eV": -4.2, "lower_mark_eV": -6.3, "upper_mark_eV": -1.0}}, "states_at_the_fermi_level_per_eV_per_atom": 0.55, "mean_states_per_eV_per_atom_in_ranges_from_the_fermi_level": {"−1.5 to 0 eV": 0.66, "−0.3 to 0 eV": 0.5, "0 to 0.3 eV": 0.58, "0 to 1.5 eV": 0.64}, "shares_at_the_fermi_level_percent": {"Nb 4d": 38, "Pd 4d": 37, "Ge 4p": 10, "Ge 4s": 2, "the rest": 12}, "states_at_the_fermi_level_per_eV_per_atom_of_its_element": {"Nb 4d": 1.27, "Pd 4d": 0.31, "Ge 4s": 0.063, "Ge 4p": 0.35}}, "ground_state": {"method": "r²SCAN", "program": "our DFT code", "energy_above_hull_meV_per_atom": 93, "magnetic_order": "none"}, "notes_on_the_results": {"notes": ["Within 1.5 eV of the Fermi level the density of states, per eV and atom and averaged over about 0.1 eV, is highest (1.11) at −1.35 eV. Within 1.5 eV of the Fermi level it is lowest (0.39) at +0.35 eV."]}, "run_times": {"this_property": ["Our DFT code, r²SCAN single point with density of states (12 atoms, 320 k-points, 1,764-point k-mesh for the density of states): 41 s on 16 vCPUs (AMD EPYC)."]}}